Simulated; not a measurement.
{"formula": "MnCr2Se4", "space_group": "C2/m", "property": "shifts of the vibrations at Γ with pressure", "method": {"name": "harmonic modes at Γ, from force constants by displacements in r²SCAN, in cells with 2% less and more volume, with the shape and atoms relaxed, in the same magnetic order", "program": "The DFT code, with our own scripts for the modes and their slopes", "known_error": "We haven't tested a magnet's slopes against measurement, but in 14 insulators without moments, half of 62 measured slopes, all under 10 cm⁻¹ per GPa, were met within 0.4."}, "notes": ["A Grüneisen parameter is −d ln ν/d ln V, and a slope is that times the frequency over the bulk modulus, both at zero pressure and 0 K.", "In our tests, two codes' Grüneisen parameters differed by up to 0.15 for lines above 170 cm⁻¹, and mostly by up to 0.4 for those from 90 to 150, and none under 90 was compared. For a line near 90 cm⁻¹ that pressure softens fast, they were −5.9 and −4.4.", "Polar modes are taken at their transverse frequencies.", "The magnetic order lowers the symmetry, and so splits some lines. Their means are given.", "The cell's angles change too, so the axes' changes needn't add up to the volume's.", "The remaining notes are on the crystal's structure and ground state.", "A real form can lie above another if it is made at high pressure or temperature. DFT can also misrank two forms, as r²SCAN puts rutile above anatase, and hcp Co above bcc.", "r²SCAN can choose the wrong magnetic order, or give one to a crystal that really has none."], "caution": "The crystal's structure or ground state is in some doubt; see the notes after the results.", "structure": {"cell": {"a": 13.728, "b": 3.69, "c": 6.399, "beta": 117.77}, "sites": [["Mn", "2a", 0, 0, 0], ["Cr", "4i", 0.2565, 0, 0.2681], ["Se", "4i", 0.132, 0, 0.461], ["Se", "4i", 0.3635, 0, 0.0272]], "relaxed_in": "r²SCAN", "starting_structure": "a calculated one from the Materials Project"}, "values": {"highest_mode_slope_cm-1_per_GPa": 3.1, "highest_mode_gruneisen_parameter": 0.68, "least_gruneisen_parameter_of_modes_from_50_cm-1": 0.3, "modes": [{"frequency_cm-1": 97, "symmetry": "Au", "allowed_in": "infrared", "gruneisen_parameter": 2.5, "slope_cm-1_per_GPa": 4.1, "kinetic_energy_and_motion": "Mn 72%, Se 20%; stretches Mn–Se"}, {"frequency_cm-1": 108, "symmetry": "Ag", "allowed_in": "Raman", "gruneisen_parameter": 0.5, "slope_cm-1_per_GPa": 0.9, "kinetic_energy_and_motion": "Se 84%, Cr 16%"}, {"frequency_cm-1": 116, "symmetry": "Bg", "allowed_in": "Raman", "gruneisen_parameter": 0.3, "slope_cm-1_per_GPa": 0.7, "kinetic_energy_and_motion": "Se 77%, Cr 23%"}, {"frequency_cm-1": 124, "symmetry": "Bu", "allowed_in": "infrared", "gruneisen_parameter": 1.2, "slope_cm-1_per_GPa": 2.4, "kinetic_energy_and_motion": "Se 53%, Mn 44%"}, {"frequency_cm-1": 143, "symmetry": "Bu", "allowed_in": "infrared", "gruneisen_parameter": 1.2, "slope_cm-1_per_GPa": 2.8, "kinetic_energy_and_motion": "Mn 53%, Se 45%; stretches Mn–Se"}, {"frequency_cm-1": 144, "symmetry": "Ag", "allowed_in": "Raman", "gruneisen_parameter": 0.8, "slope_cm-1_per_GPa": 1.9, "kinetic_energy_and_motion": "Se 88%"}, {"frequency_cm-1": 148, "symmetry": "Bg", "allowed_in": "Raman", "gruneisen_parameter": 1.4, "slope_cm-1_per_GPa": 3.5, "kinetic_energy_and_motion": "Se 98%"}, {"frequency_cm-1": 156, "symmetry": "Au", "allowed_in": "infrared", "gruneisen_parameter": 2.1, "slope_cm-1_per_GPa": 5.3, "kinetic_energy_and_motion": "Se 84%, Mn 16%; stretches Mn–Se"}, {"frequency_cm-1": 167, "symmetry": "Ag", "allowed_in": "Raman", "gruneisen_parameter": 1.0, "slope_cm-1_per_GPa": 2.8, "kinetic_energy_and_motion": "Se 97%"}, {"frequency_cm-1": 167, "symmetry": "Bu", "allowed_in": "infrared", "gruneisen_parameter": 2.5, "slope_cm-1_per_GPa": 6.7, "kinetic_energy_and_motion": "Se 48%, Mn 45%; stretches Mn–Se"}, {"frequency_cm-1": 187, "symmetry": "Ag", "allowed_in": "Raman", "gruneisen_parameter": 0.94, "slope_cm-1_per_GPa": 2.9, "kinetic_energy_and_motion": "Se 88%"}, {"frequency_cm-1": 205, "symmetry": "Bu", "allowed_in": "infrared", "gruneisen_parameter": 1.65, "slope_cm-1_per_GPa": 5.5, "kinetic_energy_and_motion": "Se 70%, Mn 26%; stretches Mn–Se"}, {"frequency_cm-1": 237, "symmetry": "Bg", "allowed_in": "Raman", "gruneisen_parameter": 1.04, "slope_cm-1_per_GPa": 4.0, "kinetic_energy_and_motion": "Cr 75%, Se 25%; stretches Cr–Se"}, {"frequency_cm-1": 241, "symmetry": "Ag", "allowed_in": "Raman", "gruneisen_parameter": 1.15, "slope_cm-1_per_GPa": 4.5, "kinetic_energy_and_motion": "Cr 67%, Se 33%; stretches Cr–Se"}, {"frequency_cm-1": 245, "symmetry": "Bu", "allowed_in": "infrared", "gruneisen_parameter": 0.99, "slope_cm-1_per_GPa": 4.0, "kinetic_energy_and_motion": "Cr 64%, Se 32%; stretches Cr–Se"}, {"frequency_cm-1": 246, "symmetry": "Au", "allowed_in": "infrared", "gruneisen_parameter": 0.9, "slope_cm-1_per_GPa": 3.6, "kinetic_energy_and_motion": "Cr 69%, Se 30%; stretches Cr–Se"}, {"frequency_cm-1": 273, "symmetry": "Ag", "allowed_in": "Raman", "gruneisen_parameter": 0.81, "slope_cm-1_per_GPa": 3.6, "kinetic_energy_and_motion": "Cr 90%; stretches Cr–Se"}, {"frequency_cm-1": 279, "symmetry": "Bu", "allowed_in": "infrared", "gruneisen_parameter": 0.68, "slope_cm-1_per_GPa": 3.1, "kinetic_energy_and_motion": "Cr 76%, Se 20%; stretches Cr–Se"}], "bulk_modulus_GPa": 61, "percent_change_of_axes_for_1_percent_of_volume": {"a": 0.45, "b": 0.25, "c": 0.29}}, "ground_state": {"method": "r²SCAN", "program": "dft", "energy_above_hull_meV_per_atom": 27, "magnetic_order": "antiferromagnetic"}, "notes_on_the_results": {"notes": ["A separate calculation of its harmonic spectrum, by frozen waves, found no imaginary mode at its own wavevectors.", "The remaining notes are on the crystal's structure and ground state.", "The crystal lies 27 meV per atom above another structure of this formula, one built by analogy with a form of MnCr₂S₄, in space group Fd-3m.", "A non-collinear magnetic order, of which none was calculated, is likely to be lower.", "In its magnetic order, a distortion shifts atoms by up to 0.03 Å, which is averaged out in the structure that is given.", "Without a U, the gap in r²SCAN of a compound with moments on an open d shell can be several times too narrow."]}, "run_times": {"this_property": ["r²SCAN relaxation in a fixed cell, 9 runs (14 atoms, 120 k-points, spin-polarised): from 22 s (1 step) to 1.7 min (5 steps) on 16 vCPUs, summing to 6.3 min.", "r²SCAN finite-difference Γ-point phonons with their ground state, 3 runs (14 atoms, 84 k-points, spin-polarised): 7.0 to 7.5 min each on 16 vCPUs (AMD EPYC), summing to 22 min.", "Together these used 7.5 vCPU-hours."]}}